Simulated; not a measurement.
{"formula": "Ni4Pt5Zn", "space_group": "P4/mmm", "property": "magnetic moments under pressure", "method": {"name": "r²SCAN, from cells of slightly less and more volume with the shape and atoms relaxed, at 0 K", "program": "dft", "known_error": "In our tests of r²SCAN on three strongly magnetic metals, the net moment's fall with pressure was within 12% of the measured one in two of them, but three times too small in YFe₂, and in 29 crystals whose d ln m/d ln V was 1 or more, another meta-GGA found no magnetic order in half, and typically differed by a factor of two in the rest."}, "notes": ["The values leave out spin–orbit coupling.", "The remaining notes are on the crystal's structure and ground state.", "r²SCAN can give a metal moments that are too large, or that the real one lacks, and can choose the wrong order."], "caution": "The crystal's structure or ground state is in some doubt; see the notes after the results.", "values": {"log_moment_slope_with_log_volume": 0.98, "hydrostatic_bulk_modulus_GPa": 223}, "structure": {"cell": {"a": 2.737, "c": 17.804}, "sites": [["Ni", "2g", 0, 0, 0.099], ["Ni", "2g", 0, 0, 0.2971], ["Pt", "1c", 0.5, 0.5, 0], ["Pt", "2h", 0.5, 0.5, 0.1983], ["Pt", "2h", 0.5, 0.5, 0.3962], ["Zn", "1b", 0, 0, 0.5]], "relaxed_in": "r²SCAN", "starting_structure": "a calculated one from the Alexandria database"}, "ground_state": {"method": "r²SCAN", "program": "dft", "energy_above_hull_meV_per_atom": 13, "magnetic_order": "ferromagnetic", "kind_of_order_is_decided_in_this_method": false}, "notes_on_the_results": {"notes": ["With 2% less and more volume (steps of 0.02 in ln V), and the shape and atoms relaxed, in the same magnetic order, the pressure changes by +4.68 and −4.23 GPa, which is a bulk modulus of 223 GPa. Each 1% of volume changes a by 0.29% and c by 0.42%.", "The integral of the spin density's size, which is 0.60 μB per atom, changes by −2.05% when squeezed and by +1.88% when stretched, so d ln m/d ln V is 0.98. The net moment changes by −0.098 and +0.088 μB per formula unit.", "The remaining notes are on the crystal's structure and ground state.", "The magnetic order is undecided, since the lowest states are too close to rank with confidence."]}, "run_times": {"this_property": ["r²SCAN relaxation in a fixed cell, 7 runs (10 atoms, 676 k-points, spin-polarised): from 20 s to 35 s (both of those: 3 steps) on 16 vCPUs, summing to 3.0 min."]}}